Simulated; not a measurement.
{"formula": "Ti8GeSb2", "space_group": "C2/m", "property": "magnetic moments under pressure", "method": {"name": "r²SCAN, from cells of slightly less and more volume with the shape and atoms relaxed, at 0 K", "program": "dft", "known_error": "In our tests of r²SCAN on three strongly magnetic metals, the net moment's fall with pressure was within 12% of the measured one in two of them, but three times too small in YFe₂, and in 29 crystals whose d ln m/d ln V was 1 or more, another meta-GGA found no magnetic order in half, and typically differed by a factor of two in the rest."}, "notes": ["The values leave out spin–orbit coupling.", "The remaining notes are on the crystal's structure and ground state.", "r²SCAN can give a metal moments that are too large, or that the real one lacks, and can choose the wrong order."], "caution": "The crystal's structure or ground state is in some doubt; see the notes after the results.", "structure": {"cell": {"a": 15.746, "b": 4.713, "c": 5.187, "beta": 94.72}, "sites": [["Ti", "4i", 0.0862, 0, 0.5433], ["Ti", "4i", 0.1675, 0, 0.0996], ["Ti", "4i", 0.2659, 0, 0.6656], ["Ti", "4i", 0.4581, 0, 0.7456], ["Ge", "2a", 0, 0, 0], ["Sb", "4i", 0.3485, 0, 0.2104]], "relaxed_in": "r²SCAN", "starting_structure": "a calculated one from the Alexandria database"}, "values": {"log_moment_slope_with_log_volume": 2.41, "hydrostatic_bulk_modulus_GPa": 117}, "ground_state": {"method": "r²SCAN", "program": "dft", "energy_above_hull_meV_per_atom": 85, "magnetic_order": "ferrimagnetic"}, "notes_on_the_results": {"notes": ["With 2% less and more volume (steps of 0.02 in ln V), and the shape and atoms relaxed, in the same magnetic order, the pressure changes by +2.44 and −2.24 GPa, which is a bulk modulus of 117 GPa. Each 1% of volume changes a by 0.35%, b by 0.28% and c by 0.37%, and the angles too.", "The integral of the spin density's size, which is 0.59 μB per atom, changes by −4.80% when squeezed and by +4.82% when stretched, so d ln m/d ln V is 2.41. The net moment changes by −0.062 and +0.072 μB per formula unit.", "The remaining notes are on the crystal's structure and ground state.", "In its magnetic order, a distortion shifts atoms by up to 0.01 Å, which is averaged out in the structure that is given."]}, "run_times": {"this_property": ["r²SCAN relaxation in a fixed cell, 9 runs (11 atoms, 480 k-points, spin-polarised): from 90 s (1 step) to 5.2 min (5 steps) on 16 vCPUs (Intel Xeon), summing to 28 min."]}}